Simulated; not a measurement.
{"formula": "NaFeCmWO6", "space_group": "P2_1", "property": "refractive index and optical absorption", "method": {"name": "r²SCAN+U by independent particles, moved to HSE06's gap, without excitons, local fields, phonons or spin–orbit coupling", "program": "dft", "known_error": "We have no test on magnets, and in our tests on 54 other crystals with direct gaps over 1.2 eV, it missed the refractive index measured below the gap by 3% on average."}, "notes": ["Spin–orbit coupling, which is left out, narrows the band gap by an estimated 0.08 eV, and may move the onsets by as much.", "The onsets share the error of HSE06's gap. We have no test on such magnets, and in our tests on four magnetic dioxides of actinides HSE06 missed the measured gap by 0.3 eV on average.", "The remaining notes are on the crystal's structure and ground state.", "Nearly all the compounds of Cm from which the hull is built are copies of like elements' compounds, so a missing competing phase is likelier than usual.", "In our tests on oxides, the gap in r²SCAN with a U missed measured ones by 0.5 eV on average, and was about as often too wide as too narrow.", "r²SCAN+U can choose the wrong magnetic order, or give one to a crystal that really has none."], "caution": "The crystal's structure or ground state is in some doubt; see the notes after the results.", "structure": {"cell": {"a": 5.455, "b": 5.533, "c": 7.96, "beta": 90.38}, "sites": [["Na", "2a", 0.2508, 0, 0.4991], ["Fe", "2a", 0.2508, 0.5377, 0.2559], ["Cm", "2a", 0.262, 0.0804, 0.0004], ["W", "2a", 0.2393, 0.5298, 0.7336], ["O", "2a", 0.0465, 0.2147, 0.2797], ["O", "2a", 0.0765, 0.2341, 0.7124], ["O", "2a", 0.1561, 0.5, 0.9889], ["O", "2a", 0.3293, 0.5633, 0.5157], ["O", "2a", 0.4441, 0.7974, 0.8102], ["O", "2a", 0.4702, 0.8245, 0.1954]], "relaxed_in": "r²SCAN+U (U = 2.5 eV on Fe and 3 eV on W)", "starting_structure": "a guess, made by putting other elements into another crystal's structure, with its cell estimated from like compounds, by learned potentials and a fit to DFT's volumes"}, "values": {"refractive_index_at_long_wavelengths": 2.24, "electronic_permittivity": 5.03, "refractive_index_at_589_nm": 2.39, "refractive_index_at_589_nm_by_polarisation": {"at 26° from a": 2.34, "along b": 2.4, "at 25° from c": 2.42}, "birefringence_at_long_wavelengths": 0.045, "birefringence_at_589_nm": 0.08, "abbe_number": null, "onset_of_direct_absorption_at_1_per_μm_eV": 2.5, "onset_above_band_gap_eV": 0.1, "onset_of_direct_absorption_at_10_per_μm_eV": 2.67, "direct_absorption_at_589_nm_per_μm": 0, "efficiency_of_an_ideal_solar_cell_0.5_μm_thick_by_direct_absorption_percent": 11.8}, "ground_state": {"method": "r²SCAN+U", "program": "dft", "energy_above_hull_meV_per_atom": 0, "magnetic_order": "antiferromagnetic"}, "notes_on_the_results": {"notes": ["Every transition is moved up by 0.41 eV, which makes the least direct gap 2.40 eV, as in HSE06. That is also its band gap.", "The transition across r²SCAN+U's least direct gap is weak: its Kane energy 2|p|²/m is 0.03 eV, as a mean over polarisations. The first transition at that point whose mean Kane energy is 1 eV or more lies 2.86 eV higher.", "Some polarisation reaches 1 per μm at 2.41 eV, and at 2.61 eV all of them do, a spread of 0.20 eV. The first polarisation lies along b and the last at 28° from a, 90° apart. In between, the strongest absorption falls back to 1.4 per μm, at 2.48 eV.", "Up to 9 eV, the mean ε₂, smoothed by 0.1 eV, has peaks of 1.8 at 2.8 eV, 3.3 at 4.1 eV and 5.4 at 6.0 eV.", "The mean index rises by 0.2681 from 656 to 486 nm, for an Abbe number of 5.2, which doesn't count, since the crystal absorbs at or near those wavelengths.", "Sunlight (AM1.5G) offers 7.6 mA/cm² above the band gap of 2.40 eV, of which a film 500 nm thick on a mirror, with no reflection at its front, absorbs 6.1. With only the radiative loss of a perfect absorber with that gap, a film's efficiency would be 11.8%.", "In a magnet one shift for all transitions is crude, and those within an ion's own shell, which colour many such crystals, are missing. If p, d or f levels of Cm and W form a band edge, spin–orbit coupling mixes them, which can brighten a weak or forbidden transition, though not one that parity forbids, and can shrink the spread between polarisations. r²SCAN+U misplaces the f levels of Cm, so the transitions from or to them are unreliable.", "The remaining notes are on the crystal's structure and ground state.", "The lowest calculated mixture of competing phases rests on the fitted energy of Fe, with which that metal's compounds are usually off by 0.1 eV for each of its atoms, and seldom by over 0.3. Alloys and other metal-rich compounds of Fe are left out in r²SCAN+U, and one of them might lower the mixture."]}, "run_times": {"this_property": ["HSE06 single point (40 atoms, 16 k-points, spin-polarised): 49 min on 16 vCPUs (Intel Xeon).", "HSE06 single point (40 atoms, 16 k-points, spin-polarised): 14 min on 32 vCPUs (Intel Xeon).", "PBEsol+U single point, 2 runs (40 atoms, 9 k-points, spin-polarised): 51 s to 1.8 min each on 4 vCPUs (Intel Xeon).", "PBEsol+U search for the lowest filling of the orbitals (40 atoms, 9 k-points, spin-polarised, light settings): 4.1 min on 16 vCPUs (Intel Xeon).", "r²SCAN+U single point with independent-particle optics, 2 runs (40 atoms, 80 k-points, spin-polarised): 5.9 min (1 k-point for the optics, 143 empty bands) and 59 min (197 empty bands, k·p interpolation between the k-points) on 16 vCPUs.", "Together these used 39 vCPU-hours."]}}